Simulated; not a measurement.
{"material": "amorphous Lu₂Si₂O₇ on 4H-SiC", "family": "amorphous insulators on GaN and silicon carbide", "design": {"channel": "4H-SiC", "host": "Si", "guest": "Lu", "share": 0.5, "nitrogen": 0}, "what": "one periodic stack of amorphous Lu₂Si₂O₇ and 4H-SiC(0001), with two interfaces", "formula": "Lu18C120H24O75Si138", "method": "Quenched from the melt with the learned potential PET-MAD, and partly relaxed in r²SCAN with the channel's inner planes held. The barriers use this stack's line-up, HSE06 edges for the channel, and dielectric-dependent PBE0 edges for the vibrating glass. The channel is two mirrored halves, whose backs are capped with hydrogen and face each other across a gap.", "check_against_measurements": {"summary": "Barriers for holes were compared with 18 photoemission values from three groups, mostly of simple oxides on GaN. A change of insulator within one group's values was 0.63 eV off, against 1.03 eV for predicting no change, but among the metal oxides alone it was hardly better than predicting no change. Barriers for electrons failed the same check (1.6 eV off, no better than no change), and oxynitrides, the interface's own dipole and the other properties are unchecked.", "properties": {"barrier for holes": {"bar": "missed, with an error in a change of 0.63 eV, where 0.5 was allowed and predicting no change gives 1.03", "least_change_taken_as_resolved": "0.65 eV"}}, "failed": {"barrier for electrons": "an error in a change of 1.63 eV, against a bar of 0.50 and 1.60 for predicting no change"}}, "known_limit": "Against 12 measured cases on GaN and SiC, ten of this method's conduction edges were within about 0.8 eV, as often high as low. MgO's was about 3 eV too low, and that of an oxide of Al and Ti 1.5 eV too high. So a change in the barrier for electrons between insulators was no better than predicting none.", "caveats": ["By our own rule, a cell is partly crystallised if its cations' strongest Bragg peak is over half a perfect crystal's. Glassy ones have 0.15 to 0.4 of it, and some lie between.", "The hybrid's gaps of these glasses can miss those of real films by about 2 eV either way. Silica's is 9.9 eV against a measured 8.9 (Afanas'ev and Stesmans, 2000), and MgO's barriers on GaN are 2.3 eV for holes and 0.1 for electrons, against a measured 1.2 and 2.8 (Supardan and colleagues, 2019)."], "against_photoemission": "This very pair wasn't compared. In the check's SiO₂ on 4H-SiC, the insulator's conduction edge over the channel's valence edge is 0.13 eV above one group's measured value, and the barrier for holes is 0.88 eV above one group's measured value. This design may miss by another amount.", "quench_ps": 13.8, "partly_crystallised": false, "strongest_bragg_peak_of_the_cations": 0.358, "barriers_ev": {"electrons": 1.457, "holes": 2.827}, "r2scan_gap_at_one_k_point_ev": 1.144, "largest_force_left_ev_angstrom": 0.106, "structure_from_learned_potential": {"lattice_angstrom": [[9.228, 5.328, 0.0], [-9.228, 5.328, 0.0], [0.0, 0.0, 44.349]], "sites_fractional": [["Si", 0.9986, 0.499, 0.6181], ["Si", 0.1632, 0.8316, 0.6162], ["Si", 0.9992, 0.9992, 0.6192], ["Si", 0.1661, 0.3344, 0.6186], ["Si", 0.3349, 0.671, 0.62], ["Si", 0.3289, 0.1684, 0.6158], ["Si", 0.4975, 0.503, 0.618], ["Si", 0.6632, 0.8335, 0.6193], ["Si", 0.4946, 0.0038, 0.616], ["Si", 0.662, 0.3325, 0.6197], ["Si", 0.8307, 0.6654, 0.6209], ["Si", 0.8344, 0.1672, 0.6177], ["C", 0.1674, 0.667, 0.6043], ["C", 0.3284, 0.0008, 0.6021], ["C", 0.1638, 0.1667, 0.6033], ["C", 0.332, 0.5041, 0.6044], ["C", 0.4986, 0.8367, 0.6044], ["C", 0.4978, 0.3345, 0.6039], ["C", 0.6672, 0.6687, 0.605], ["C", 0.8311, 0.9981, 0.6044], ["C", 0.6655, 0.1681, 0.6044], ["C", 0.8295, 0.4995, 0.6054], ["C", 0.9955, 0.8299, 0.6047], ["C", 0.999, 0.3336, 0.6035], ["Si", 0.1672, 0.6664, 0.5614], ["Si", 0.3323, 0.0001, 0.5602], ["Si", 0.1659, 0.1667, 0.5611], ["Si", 0.3328, 0.501, 0.5616], ["Si", 0.4998, 0.8336, 0.5614], ["Si", 0.4998, 0.3337, 0.5612], ["Si", 0.6675, 0.6674, 0.5618], ["Si", 0.8328, 0.9994, 0.5617], ["Si", 0.6668, 0.1673, 0.5613], ["Si", 0.8322, 0.5001, 0.562], ["Si", 0.9984, 0.8322, 0.5616], ["Si", 1.0, 0.3333, 0.5613], ["C", 0.1667, 0.5, 0.5471], ["C", 0.3333, 0.8333, 0.5471], ["C", 0.1667, 1.0, 0.5471], ["C", 0.3333, 0.3333, 0.5471], ["C", 0.5, 0.6667, 0.5471], ["C", 0.5, 0.1667, 0.5471], ["C", 0.6667, 0.5, 0.5471], ["C", 0.8333, 0.8333, 0.5471], ["C", 0.6667, 1.0, 0.5471], ["C", 0.8333, 0.3333, 0.5471], ["C", 0.0, 0.6667, 0.5471], ["C", 0.0, 0.1667, 0.5471], ["Si", 0.1667, 0.5, 0.5044], ["Si", 0.3333, 0.8333, 0.5044], ["Si", 0.1667, 1.0, 0.5044], ["Si", 0.3333, 0.3333, 0.5044], ["Si", 0.5, 0.6667, 0.5044], ["Si", 0.5, 0.1667, 0.5044], ["Si", 0.6667, 0.5, 0.5044], ["Si", 0.8333, 0.8333, 0.5044], ["Si", 0.6667, 1.0, 0.5044], ["Si", 0.8333, 0.3333, 0.5044], ["Si", 0.0, 0.6667, 0.5044], ["Si", 0.0, 0.1667, 0.5044], ["C", 0.1667, 0.6667, 0.4902], ["C", 0.3333, 0.0, 0.4902], ["C", 0.1667, 0.1667, 0.4902], ["C", 0.3333, 0.5, 0.4902], ["C", 0.5, 0.8333, 0.4902], ["C", 0.5, 0.3333, 0.4902], ["C", 0.6667, 0.6667, 0.4902], ["C", 0.8333, 0.0, 0.4902], ["C", 0.6667, 0.1667, 0.4902], ["C", 0.8333, 0.5, 0.4902], ["C", 0.0, 0.8333, 0.4902], ["C", 0.0, 0.3333, 0.4902], ["Si", 0.1667, 0.6667, 0.4476], ["Si", 0.3333, 0.0, 0.4476], ["Si", 0.1667, 0.1667, 0.4476], ["Si", 0.3333, 0.5, 0.4476], ["Si", 0.5, 0.8333, 0.4476], ["Si", 0.5, 0.3333, 0.4476], ["Si", 0.6667, 0.6667, 0.4476], ["Si", 0.8333, 0.0, 0.4476], ["Si", 0.6667, 0.1667, 0.4476], ["Si", 0.8333, 0.5, 0.4476], ["Si", 0.0, 0.8333, 0.4476], ["Si", 0.0, 0.3333, 0.4476], ["C", 1.0, 0.5, 0.4335], ["C", 0.1667, 0.8333, 0.4335], ["C", 0.0, 0.0, 0.4335], ["C", 0.1667, 0.3333, 0.4335], ["C", 0.3333, 0.6667, 0.4335], ["C", 0.3333, 0.1667, 0.4335], ["C", 0.5, 0.5, 0.4335], ["C", 0.6667, 0.8333, 0.4335], ["C", 0.5, 1.0, 0.4335], ["C", 0.6667, 0.3333, 0.4335], ["C", 0.8333, 0.6667, 0.4335], ["C", 0.8333, 0.1667, 0.4335], ["Si", 1.0, 0.5, 0.3908], ["Si", 0.1667, 0.8333, 0.3908], ["Si", 0.0, 0.0, 0.3908], ["Si", 0.1667, 0.3333, 0.3908], ["Si", 0.3333, 0.6667, 0.3908], ["Si", 0.3333, 0.1667, 0.3908], ["Si", 0.5, 0.5, 0.3908], ["Si", 0.6667, 0.8333, 0.3908], ["Si", 0.5, 1.0, 0.3908], ["Si", 0.6667, 0.3333, 0.3908], ["Si", 0.8333, 0.6667, 0.3908], ["Si", 0.8333, 0.1667, 0.3908], ["C", 0.1667, 0.6667, 0.3766], ["C", 0.3333, 0.0, 0.3766], ["C", 0.1667, 0.1667, 0.3766], ["C", 0.3333, 0.5, 0.3766], ["C", 0.5, 0.8333, 0.3766], ["C", 0.5, 0.3333, 0.3766], ["C", 0.6667, 0.6667, 0.3766], ["C", 0.8333, 0.0, 0.3766], ["C", 0.6667, 0.1667, 0.3766], ["C", 0.8333, 0.5, 0.3766], ["C", 0.0, 0.8333, 0.3766], ["C", 0.0, 0.3333, 0.3766], ["H", 0.1667, 0.6667, 0.3525], ["H", 0.3333, 0.0, 0.3525], ["H", 0.1667, 0.1667, 0.3525], ["H", 0.3333, 0.5, 0.3525], ["H", 0.5, 0.8333, 0.3525], ["H", 0.5, 0.3333, 0.3525], ["H", 0.6667, 0.6667, 0.3525], ["H", 0.8333, 0.0, 0.3525], ["H", 0.6667, 0.1667, 0.3525], ["H", 0.8333, 0.5, 0.3525], ["H", 0.0, 0.8333, 0.3525], ["H", 0.0, 0.3333, 0.3525], ["Si", 0.9977, 0.506, 0.9978], ["Si", 0.1685, 0.8364, 0.0008], ["Si", 0.0024, 0.0113, 0.0006], ["Si", 0.1739, 0.3384, 0.0009], ["Si", 0.3333, 0.6675, 0.998], ["Si", 0.3301, 0.1636, 1.0], ["Si", 0.5038, 0.5067, 0.0014], ["Si", 0.6625, 0.8322, 0.0019], ["Si", 0.5006, 0.9949, 0.0012], ["Si", 0.6625, 0.3268, 0.9965], ["Si", 0.8308, 0.6718, 0.9999], ["Si", 0.8325, 0.1684, 0.0081], ["C", 0.1652, 0.6669, 0.0132], ["C", 0.3355, 0.0013, 0.0147], ["C", 0.1691, 0.1699, 0.0155], ["C", 0.3369, 0.5052, 0.0149], ["C", 0.4974, 0.8301, 0.0154], ["C", 0.499, 0.3335, 0.0121], ["C", 0.6679, 0.6695, 0.0161], ["C", 0.8313, 0.0005, 0.0149], ["C", 0.6654, 0.1667, 0.015], ["C", 0.8289, 0.4999, 0.0119], ["C", 0.0001, 0.8386, 0.0131], ["C", 0.001, 0.3375, 0.0127], ["Si", 0.1665, 0.6667, 0.0562], ["Si", 0.3335, 0.0, 0.057], ["Si", 0.1679, 0.1672, 0.0573], ["Si", 0.3347, 0.5015, 0.0569], ["Si", 0.4986, 0.8317, 0.0572], ["Si", 0.4999, 0.3334, 0.056], ["Si", 0.6664, 0.6666, 0.0577], ["Si", 0.8327, 0.9993, 0.058], ["Si", 0.6659, 0.1669, 0.0577], ["Si", 0.8322, 0.5001, 0.0557], ["Si", 0.0002, 0.8343, 0.0565], ["Si", 0.0007, 0.3352, 0.0571], ["C", 0.1667, 0.5, 0.0708], ["C", 0.3333, 0.8333, 0.0708], ["C", 0.1667, 1.0, 0.0708], ["C", 0.3333, 0.3333, 0.0708], ["C", 0.5, 0.6667, 0.0708], ["C", 0.5, 0.1667, 0.0708], ["C", 0.6667, 0.5, 0.0708], ["C", 0.8333, 0.8333, 0.0708], ["C", 0.6667, 1.0, 0.0708], ["C", 0.8333, 0.3333, 0.0708], ["C", 0.0, 0.6667, 0.0708], ["C", 0.0, 0.1667, 0.0708], ["Si", 0.1667, 0.5, 0.1135], ["Si", 0.3333, 0.8333, 0.1135], ["Si", 0.1667, 1.0, 0.1135], ["Si", 0.3333, 0.3333, 0.1135], ["Si", 0.5, 0.6667, 0.1135], ["Si", 0.5, 0.1667, 0.1135], ["Si", 0.6667, 0.5, 0.1135], ["Si", 0.8333, 0.8333, 0.1135], ["Si", 0.6667, 1.0, 0.1135], ["Si", 0.8333, 0.3333, 0.1135], ["Si", 0.0, 0.6667, 0.1135], ["Si", 0.0, 0.1667, 0.1135], ["C", 0.1667, 0.6667, 0.1278], ["C", 0.3333, 0.0, 0.1278], ["C", 0.1667, 0.1667, 0.1278], ["C", 0.3333, 0.5, 0.1278], ["C", 0.5, 0.8333, 0.1278], ["C", 0.5, 0.3333, 0.1278], ["C", 0.6667, 0.6667, 0.1278], ["C", 0.8333, 0.0, 0.1278], ["C", 0.6667, 0.1667, 0.1278], ["C", 0.8333, 0.5, 0.1278], ["C", 0.0, 0.8333, 0.1278], ["C", 0.0, 0.3333, 0.1278], ["Si", 0.1667, 0.6667, 0.1703], ["Si", 0.3333, 0.0, 0.1703], ["Si", 0.1667, 0.1667, 0.1703], ["Si", 0.3333, 0.5, 0.1703], ["Si", 0.5, 0.8333, 0.1703], ["Si", 0.5, 0.3333, 0.1703], ["Si", 0.6667, 0.6667, 0.1703], ["Si", 0.8333, 0.0, 0.1703], ["Si", 0.6667, 0.1667, 0.1703], ["Si", 0.8333, 0.5, 0.1703], ["Si", 0.0, 0.8333, 0.1703], ["Si", 0.0, 0.3333, 0.1703], ["C", 1.0, 0.5, 0.1844], ["C", 0.1667, 0.8333, 0.1844], ["C", 0.0, 0.0, 0.1844], ["C", 0.1667, 0.3333, 0.1844], ["C", 0.3333, 0.6667, 0.1844], ["C", 0.3333, 0.1667, 0.1844], ["C", 0.5, 0.5, 0.1844], ["C", 0.6667, 0.8333, 0.1844], ["C", 0.5, 1.0, 0.1844], ["C", 0.6667, 0.3333, 0.1844], ["C", 0.8333, 0.6667, 0.1844], ["C", 0.8333, 0.1667, 0.1844], ["Si", 1.0, 0.5, 0.2271], ["Si", 0.1667, 0.8333, 0.2271], ["Si", 0.0, 0.0, 0.2271], ["Si", 0.1667, 0.3333, 0.2271], ["Si", 0.3333, 0.6667, 0.2271], ["Si", 0.3333, 0.1667, 0.2271], ["Si", 0.5, 0.5, 0.2271], ["Si", 0.6667, 0.8333, 0.2271], ["Si", 0.5, 1.0, 0.2271], ["Si", 0.6667, 0.3333, 0.2271], ["Si", 0.8333, 0.6667, 0.2271], ["Si", 0.8333, 0.1667, 0.2271], ["C", 0.1667, 0.6667, 0.2413], ["C", 0.3333, 0.0, 0.2413], ["C", 0.1667, 0.1667, 0.2413], ["C", 0.3333, 0.5, 0.2413], ["C", 0.5, 0.8333, 0.2413], ["C", 0.5, 0.3333, 0.2413], ["C", 0.6667, 0.6667, 0.2413], ["C", 0.8333, 0.0, 0.2413], ["C", 0.6667, 0.1667, 0.2413], ["C", 0.8333, 0.5, 0.2413], ["C", 0.0, 0.8333, 0.2413], ["C", 0.0, 0.3333, 0.2413], ["H", 0.1667, 0.6667, 0.2654], ["H", 0.3333, 0.0, 0.2654], ["H", 0.1667, 0.1667, 0.2654], ["H", 0.3333, 0.5, 0.2654], ["H", 0.5, 0.8333, 0.2654], ["H", 0.5, 0.3333, 0.2654], ["H", 0.6667, 0.6667, 0.2654], ["H", 0.8333, 0.0, 0.2654], ["H", 0.6667, 0.1667, 0.2654], ["H", 0.8333, 0.5, 0.2654], ["H", 0.0, 0.8333, 0.2654], ["H", 0.0, 0.3333, 0.2654], ["O", 0.955, 0.2127, 0.773], ["Lu", 0.3274, 0.753, 0.9182], ["O", 0.3497, 0.9863, 0.9196], ["O", 0.3556, 0.6926, 0.6576], ["Si", 0.9884, 0.9033, 0.8391], ["Si", 0.2002, 0.2325, 0.8291], ["O", 0.1121, 0.3584, 0.712], ["O", 0.1768, 0.8501, 0.9641], ["Si", 0.4547, 0.6592, 0.743], ["O", 0.3476, 0.8731, 0.8024], ["O", 0.8791, 0.5577, 0.7712], ["O", 0.4786, 0.6591, 0.7069], ["Si", 0.9084, 0.9166, 0.7366], ["O", 0.1658, 0.3268, 0.6545], ["Lu", 0.8567, 0.1476, 0.8198], ["O", 0.9841, 0.5736, 0.8508], ["O", 0.7597, 0.119, 0.8659], ["Lu", 0.3429, 0.4075, 0.9318], ["Lu", 0.4744, 0.4418, 0.7803], ["O", 0.8226, 0.8054, 0.7092], ["O", 0.1526, 0.7336, 0.7564], ["O", 0.4157, 0.7833, 0.7531], ["O", 0.0361, 0.8352, 0.867], ["Lu", 0.0082, 0.1622, 0.6828], ["O", 0.3699, 0.0149, 0.7572], ["O", 0.2875, 0.9944, 0.7021], ["Si", 0.6705, 0.4302, 0.8969], ["O", 0.0982, 0.9759, 0.923], ["O", 0.679, 0.5169, 0.71], ["O", 0.2624, 0.2818, 0.7954], ["O", 0.753, 0.2925, 0.8275], ["Si", 0.5042, 0.7771, 0.6795], ["O", 0.8044, 0.9477, 0.7605], ["Lu", 0.576, 0.1059, 0.9278], ["O", 0.6537, 0.6976, 0.9127], ["O", 0.045, 0.0662, 0.7261], ["Si", 0.8167, 0.109, 0.7508], ["O", 0.3461, 0.2448, 0.7324], ["O", 0.5588, 0.7475, 0.85], ["O", 0.4977, 0.5048, 0.6543], ["Si", 0.6722, 0.6887, 0.9481], ["O", 0.1813, 0.8497, 0.6535], ["Lu", 0.8047, 0.534, 0.8215], ["O", 0.5328, 0.911, 0.8995], ["Si", 0.6691, 0.1977, 0.8576], ["O", 0.1342, 0.0553, 0.8302], ["Si", 0.0256, 0.0769, 0.929], ["O", 0.8223, 0.0988, 0.715], ["Lu", 0.5423, 0.1141, 0.7955], ["O", 0.5115, 0.9822, 0.9658], ["O", 0.964, 0.3848, 0.9091], ["O", 0.3284, 0.1523, 0.6546], ["Si", 0.9876, 0.6972, 0.7512], ["O", 0.3162, 0.3345, 0.8542], ["O", 0.9944, 0.5176, 0.9612], ["Lu", 0.6786, 0.1434, 0.6865], ["O", 0.8364, 0.1641, 0.6545], ["O", 0.2531, 0.766, 0.8693], ["Si", 0.3168, 0.8421, 0.767], ["O", 0.831, 0.6631, 0.6591], ["O", 0.8639, 0.9507, 0.8442], ["O", 0.529, 0.5366, 0.9638], ["O", 0.006, 0.5069, 0.654], ["O", 0.5057, 0.0936, 0.8457], ["Lu", 0.4472, 0.8678, 0.845], ["Lu", 0.7181, 0.8996, 0.8855], ["O", 0.0744, 0.6679, 0.9094], ["O", 0.1921, 0.3515, 0.9657], ["O", 0.6987, 0.1547, 0.7609], ["O", 0.3135, 0.5381, 0.8991], ["O", 0.5868, 0.6735, 0.7644], ["O", 0.6417, 0.821, 0.6563], ["O", 0.5328, 0.918, 0.6974], ["Lu", 0.4968, 0.3609, 0.6833], ["O", 0.8001, 0.5049, 0.9208], ["Lu", 0.6906, 0.7896, 0.8062], ["O", 0.4691, 0.0162, 0.6533], ["Lu", 0.1614, 0.2782, 0.749], ["O", 0.5816, 0.3221, 0.781], ["O", 0.6656, 0.8216, 0.9652], ["Lu", 0.0518, 0.5037, 0.6972], ["O", 0.0035, 0.0, 0.6551], ["Si", 0.2333, 0.9897, 0.9414], ["O", 0.513, 0.3998, 0.907], ["O", 0.3105, 0.1409, 0.9626], ["Lu", 0.7262, 0.3759, 0.7419], ["Lu", 0.5059, 0.534, 0.8646], ["O", 0.6434, 0.3187, 0.6566], ["O", 0.597, 0.5565, 0.8177], ["Si", 0.3143, 0.9972, 0.6662], ["Si", 0.0813, 0.7099, 0.8718], ["O", 0.1422, 0.2308, 0.9132], ["O", 0.8123, 0.6871, 0.9634], ["O", 0.8708, 0.0289, 0.9161], ["O", 0.5438, 0.2063, 0.7145], ["O", 0.8449, 0.3531, 0.7088], ["O", 0.7029, 0.5168, 0.8657], ["O", 0.3302, 0.5013, 0.7547], ["O", 0.3346, 0.6683, 0.9618], ["O", 0.0025, 0.054, 0.9658], ["Si", 0.817, 0.6612, 0.6953], ["Si", 0.9541, 0.5118, 0.9254], ["O", 0.9567, 0.6571, 0.7144], ["O", 0.6481, 0.2853, 0.9615], ["O", 0.0673, 0.2633, 0.8378], ["O", 0.9699, 0.8347, 0.7581], ["Si", 0.3802, 0.1142, 0.7277], ["Lu", 0.1104, 0.3632, 0.8821], ["O", 0.6566, 0.271, 0.8892], ["O", 0.642, 0.9731, 0.8102], ["O", 0.8956, 0.7699, 0.8159]]}, "structure_after_r2scan": {"lattice_angstrom": [[9.228, 5.328, 0.0], [-9.228, 5.328, 0.0], [0.0, 0.0, 44.349]], "sites_fractional": [["Si", 0.999, 0.4982, 0.6175], ["Si", 0.1642, 0.8308, 0.6161], ["Si", 0.9998, 0.9975, 0.6185], ["Si", 0.1643, 0.3333, 0.6182], ["Si", 0.3351, 0.6683, 0.6195], ["Si", 0.33, 0.1675, 0.6156], ["Si", 0.498, 0.5002, 0.6177], ["Si", 0.6635, 0.8312, 0.6188], ["Si", 0.4954, 0.002, 0.6157], ["Si", 0.6639, 0.3306, 0.619], ["Si", 0.8324, 0.664, 0.6203], ["Si", 0.8348, 0.165, 0.6171], ["C", 0.1682, 0.6663, 0.6041], ["C", 0.3294, 0.9999, 0.602], ["C", 0.1647, 0.1663, 0.6033], ["C", 0.3323, 0.5018, 0.6043], ["C", 0.4988, 0.8349, 0.6042], ["C", 0.4989, 0.3328, 0.6037], ["C", 0.6677, 0.6668, 0.6048], ["C", 0.8314, 0.9962, 0.6041], ["C", 0.6661, 0.1659, 0.604], ["C", 0.8303, 0.4985, 0.6048], ["C", 0.9968, 0.8289, 0.6043], ["C", 0.9984, 0.3324, 0.603], ["Si", 0.1674, 0.6663, 0.5614], ["Si", 0.3324, 1.0, 0.5602], ["Si", 0.1662, 0.1667, 0.5611], ["Si", 0.3328, 0.5005, 0.5616], ["Si", 0.4998, 0.8333, 0.5614], ["Si", 0.4999, 0.3334, 0.5612], ["Si", 0.6676, 0.667, 0.5618], ["Si", 0.8328, 0.9989, 0.5616], ["Si", 0.667, 0.1669, 0.5612], ["Si", 0.8323, 0.4997, 0.5618], ["Si", 0.9986, 0.8319, 0.5615], ["Si", 0.9998, 0.3331, 0.5611], ["C", 0.1667, 0.5, 0.5471], ["C", 0.3333, 0.8333, 0.5471], ["C", 0.1667, 1.0, 0.5471], ["C", 0.3333, 0.3333, 0.5471], ["C", 0.5, 0.6667, 0.5471], ["C", 0.5, 0.1667, 0.5471], ["C", 0.6667, 0.5, 0.5471], ["C", 0.8333, 0.8333, 0.5471], ["C", 0.6667, 1.0, 0.5471], ["C", 0.8333, 0.3333, 0.5471], ["C", 0.0, 0.6667, 0.5471], ["C", 0.0, 0.1667, 0.5471], ["Si", 0.1667, 0.5, 0.5044], ["Si", 0.3333, 0.8333, 0.5044], ["Si", 0.1667, 1.0, 0.5044], ["Si", 0.3333, 0.3333, 0.5044], ["Si", 0.5, 0.6667, 0.5044], ["Si", 0.5, 0.1667, 0.5044], ["Si", 0.6667, 0.5, 0.5044], ["Si", 0.8333, 0.8333, 0.5044], ["Si", 0.6667, 1.0, 0.5044], ["Si", 0.8333, 0.3333, 0.5044], ["Si", 0.0, 0.6667, 0.5044], ["Si", 0.0, 0.1667, 0.5044], ["C", 0.1667, 0.6667, 0.4902], ["C", 0.3333, 0.0, 0.4902], ["C", 0.1667, 0.1667, 0.4902], ["C", 0.3333, 0.5, 0.4902], ["C", 0.5, 0.8333, 0.4902], ["C", 0.5, 0.3333, 0.4902], ["C", 0.6667, 0.6667, 0.4902], ["C", 0.8333, 0.0, 0.4902], ["C", 0.6667, 0.1667, 0.4902], ["C", 0.8333, 0.5, 0.4902], ["C", 0.0, 0.8333, 0.4902], ["C", 0.0, 0.3333, 0.4902], ["Si", 0.1667, 0.6667, 0.4476], ["Si", 0.3333, 0.0, 0.4476], ["Si", 0.1667, 0.1667, 0.4476], ["Si", 0.3333, 0.5, 0.4476], ["Si", 0.5, 0.8333, 0.4476], ["Si", 0.5, 0.3333, 0.4476], ["Si", 0.6667, 0.6667, 0.4476], ["Si", 0.8333, 0.0, 0.4476], ["Si", 0.6667, 0.1667, 0.4476], ["Si", 0.8333, 0.5, 0.4476], ["Si", 0.0, 0.8333, 0.4476], ["Si", 0.0, 0.3333, 0.4476], ["C", 1.0, 0.5, 0.4335], ["C", 0.1667, 0.8333, 0.4335], ["C", 0.0, 0.0, 0.4335], ["C", 0.1667, 0.3333, 0.4335], ["C", 0.3333, 0.6667, 0.4335], ["C", 0.3333, 0.1667, 0.4335], ["C", 0.5, 0.5, 0.4335], ["C", 0.6667, 0.8333, 0.4335], ["C", 0.5, 1.0, 0.4335], ["C", 0.6667, 0.3333, 0.4335], ["C", 0.8333, 0.6667, 0.4335], ["C", 0.8333, 0.1667, 0.4335], ["Si", 1.0, 0.5, 0.3908], ["Si", 0.1667, 0.8333, 0.3908], ["Si", 0.0, 0.0, 0.3908], ["Si", 0.1667, 0.3333, 0.3908], ["Si", 0.3333, 0.6667, 0.3908], ["Si", 0.3333, 0.1667, 0.3908], ["Si", 0.5, 0.5, 0.3908], ["Si", 0.6667, 0.8333, 0.3908], ["Si", 0.5, 1.0, 0.3908], ["Si", 0.6667, 0.3333, 0.3908], ["Si", 0.8333, 0.6667, 0.3908], ["Si", 0.8333, 0.1667, 0.3908], ["C", 0.1667, 0.6667, 0.3766], ["C", 0.3333, 0.0, 0.3766], ["C", 0.1667, 0.1667, 0.3766], ["C", 0.3333, 0.5, 0.3766], ["C", 0.5, 0.8333, 0.3766], ["C", 0.5, 0.3333, 0.3766], ["C", 0.6667, 0.6667, 0.3766], ["C", 0.8333, 0.0, 0.3766], ["C", 0.6667, 0.1667, 0.3766], ["C", 0.8333, 0.5, 0.3766], ["C", 0.0, 0.8333, 0.3766], ["C", 0.0, 0.3333, 0.3766], ["H", 0.1667, 0.6667, 0.3525], ["H", 0.3333, 0.0, 0.3525], ["H", 0.1667, 0.1667, 0.3525], ["H", 0.3333, 0.5, 0.3525], ["H", 0.5, 0.8333, 0.3525], ["H", 0.5, 0.3333, 0.3525], ["H", 0.6667, 0.6667, 0.3525], ["H", 0.8333, 0.0, 0.3525], ["H", 0.6667, 0.1667, 0.3525], ["H", 0.8333, 0.5, 0.3525], ["H", 0.0, 0.8333, 0.3525], ["H", 0.0, 0.3333, 0.3525], ["Si", 0.9994, 0.5053, 0.9978], ["Si", 0.1695, 0.8353, 0.0003], ["Si", 0.0037, 0.0092, 0.0002], ["Si", 0.175, 0.3369, 0.0002], ["Si", 0.3344, 0.6665, 0.9977], ["Si", 0.3313, 0.1625, 0.9994], ["Si", 0.5046, 0.5054, 0.0011], ["Si", 0.664, 0.8317, 0.0014], ["Si", 0.5022, 0.9941, 0.001], ["Si", 0.6652, 0.3256, 0.9961], ["Si", 0.8323, 0.6701, 0.9997], ["Si", 0.8338, 0.168, 0.0077], ["C", 0.1667, 0.6667, 0.0131], ["C", 0.3365, 0.0005, 0.0144], ["C", 0.1699, 0.1685, 0.015], ["C", 0.3375, 0.5038, 0.0146], ["C", 0.4988, 0.8293, 0.0152], ["C", 0.5005, 0.3325, 0.0116], ["C", 0.6689, 0.6685, 0.0158], ["C", 0.8329, 0.0001, 0.0146], ["C", 0.6665, 0.1658, 0.015], ["C", 0.8306, 0.4991, 0.0119], ["C", 0.0012, 0.8371, 0.013], ["C", 0.0026, 0.3373, 0.0125], ["Si", 0.1668, 0.6667, 0.056], ["Si", 0.3336, 0.9998, 0.0567], ["Si", 0.1682, 0.167, 0.0569], ["Si", 0.3348, 0.5012, 0.0566], ["Si", 0.4988, 0.8313, 0.0569], ["Si", 0.5, 0.3331, 0.0557], ["Si", 0.6664, 0.6665, 0.0574], ["Si", 0.8328, 0.9992, 0.0577], ["Si", 0.6661, 0.1667, 0.0576], ["Si", 0.8323, 0.4998, 0.0555], ["Si", 0.0004, 0.834, 0.0562], ["Si", 0.0009, 0.3348, 0.057], ["C", 0.1667, 0.5, 0.0708], ["C", 0.3333, 0.8333, 0.0708], ["C", 0.1667, 1.0, 0.0708], ["C", 0.3333, 0.3333, 0.0708], ["C", 0.5, 0.6667, 0.0708], ["C", 0.5, 0.1667, 0.0708], ["C", 0.6667, 0.5, 0.0708], ["C", 0.8333, 0.8333, 0.0708], ["C", 0.6667, 1.0, 0.0708], ["C", 0.8333, 0.3333, 0.0708], ["C", 0.0, 0.6667, 0.0708], ["C", 0.0, 0.1667, 0.0708], ["Si", 0.1667, 0.5, 0.1135], ["Si", 0.3333, 0.8333, 0.1135], ["Si", 0.1667, 1.0, 0.1135], ["Si", 0.3333, 0.3333, 0.1135], ["Si", 0.5, 0.6667, 0.1135], ["Si", 0.5, 0.1667, 0.1135], ["Si", 0.6667, 0.5, 0.1135], ["Si", 0.8333, 0.8333, 0.1135], ["Si", 0.6667, 1.0, 0.1135], ["Si", 0.8333, 0.3333, 0.1135], ["Si", 0.0, 0.6667, 0.1135], ["Si", 0.0, 0.1667, 0.1135], ["C", 0.1667, 0.6667, 0.1278], ["C", 0.3333, 0.0, 0.1278], ["C", 0.1667, 0.1667, 0.1278], ["C", 0.3333, 0.5, 0.1278], ["C", 0.5, 0.8333, 0.1278], ["C", 0.5, 0.3333, 0.1278], ["C", 0.6667, 0.6667, 0.1278], ["C", 0.8333, 0.0, 0.1278], ["C", 0.6667, 0.1667, 0.1278], ["C", 0.8333, 0.5, 0.1278], ["C", 0.0, 0.8333, 0.1278], ["C", 0.0, 0.3333, 0.1278], ["Si", 0.1667, 0.6667, 0.1703], ["Si", 0.3333, 0.0, 0.1703], ["Si", 0.1667, 0.1667, 0.1703], ["Si", 0.3333, 0.5, 0.1703], ["Si", 0.5, 0.8333, 0.1703], ["Si", 0.5, 0.3333, 0.1703], ["Si", 0.6667, 0.6667, 0.1703], ["Si", 0.8333, 0.0, 0.1703], ["Si", 0.6667, 0.1667, 0.1703], ["Si", 0.8333, 0.5, 0.1703], ["Si", 0.0, 0.8333, 0.1703], ["Si", 0.0, 0.3333, 0.1703], ["C", 1.0, 0.5, 0.1844], ["C", 0.1667, 0.8333, 0.1844], ["C", 0.0, 0.0, 0.1844], ["C", 0.1667, 0.3333, 0.1844], ["C", 0.3333, 0.6667, 0.1844], ["C", 0.3333, 0.1667, 0.1844], ["C", 0.5, 0.5, 0.1844], ["C", 0.6667, 0.8333, 0.1844], ["C", 0.5, 1.0, 0.1844], ["C", 0.6667, 0.3333, 0.1844], ["C", 0.8333, 0.6667, 0.1844], ["C", 0.8333, 0.1667, 0.1844], ["Si", 1.0, 0.5, 0.2271], ["Si", 0.1667, 0.8333, 0.2271], ["Si", 0.0, 0.0, 0.2271], ["Si", 0.1667, 0.3333, 0.2271], ["Si", 0.3333, 0.6667, 0.2271], ["Si", 0.3333, 0.1667, 0.2271], ["Si", 0.5, 0.5, 0.2271], ["Si", 0.6667, 0.8333, 0.2271], ["Si", 0.5, 1.0, 0.2271], ["Si", 0.6667, 0.3333, 0.2271], ["Si", 0.8333, 0.6667, 0.2271], ["Si", 0.8333, 0.1667, 0.2271], ["C", 0.1667, 0.6667, 0.2413], ["C", 0.3333, 0.0, 0.2413], ["C", 0.1667, 0.1667, 0.2413], ["C", 0.3333, 0.5, 0.2413], ["C", 0.5, 0.8333, 0.2413], ["C", 0.5, 0.3333, 0.2413], ["C", 0.6667, 0.6667, 0.2413], ["C", 0.8333, 0.0, 0.2413], ["C", 0.6667, 0.1667, 0.2413], ["C", 0.8333, 0.5, 0.2413], ["C", 0.0, 0.8333, 0.2413], ["C", 0.0, 0.3333, 0.2413], ["H", 0.1667, 0.6667, 0.2654], ["H", 0.3333, 0.0, 0.2654], ["H", 0.1667, 0.1667, 0.2654], ["H", 0.3333, 0.5, 0.2654], ["H", 0.5, 0.8333, 0.2654], ["H", 0.5, 0.3333, 0.2654], ["H", 0.6667, 0.6667, 0.2654], ["H", 0.8333, 0.0, 0.2654], ["H", 0.6667, 0.1667, 0.2654], ["H", 0.8333, 0.5, 0.2654], ["H", 0.0, 0.8333, 0.2654], ["H", 0.0, 0.3333, 0.2654], ["O", 0.9602, 0.1993, 0.7728], ["Lu", 0.333, 0.745, 0.9173], ["O", 0.3557, 0.982, 0.9191], ["O", 0.355, 0.6861, 0.6574], ["Si", 0.9947, 0.8927, 0.8383], ["Si", 0.2096, 0.2231, 0.8294], ["O", 0.1202, 0.3467, 0.7121], ["O", 0.1788, 0.8482, 0.9635], ["Si", 0.4666, 0.6509, 0.7425], ["O", 0.3561, 0.8645, 0.8019], ["O", 0.897, 0.5527, 0.7697], ["O", 0.4852, 0.6527, 0.706], ["Si", 0.9218, 0.9084, 0.7363], ["O", 0.1561, 0.3273, 0.6542], ["Lu", 0.8675, 0.1387, 0.8197], ["O", 0.9892, 0.5616, 0.8497], ["O", 0.7679, 0.1106, 0.8659], ["Lu", 0.3475, 0.3991, 0.9313], ["Lu", 0.4822, 0.4287, 0.7792], ["O", 0.8355, 0.7988, 0.7088], ["O", 0.1708, 0.726, 0.7538], ["O", 0.4347, 0.7787, 0.7535], ["O", 0.0427, 0.8238, 0.8659], ["Lu", 0.0079, 0.1545, 0.6825], ["O", 0.3849, 0.0077, 0.7565], ["O", 0.2941, 0.9968, 0.7021], ["Si", 0.6773, 0.4245, 0.8963], ["O", 0.1061, 0.973, 0.9215], ["O", 0.6942, 0.511, 0.7094], ["O", 0.2701, 0.2767, 0.7958], ["O", 0.7668, 0.2853, 0.8273], ["Si", 0.5044, 0.7704, 0.6791], ["O", 0.8143, 0.9356, 0.76], ["Lu", 0.5825, 0.1, 0.9273], ["O", 0.6578, 0.6925, 0.9126], ["O", 0.0533, 0.0604, 0.7254], ["Si", 0.8222, 0.0955, 0.7504], ["O", 0.3586, 0.2405, 0.7355], ["O", 0.5647, 0.739, 0.8488], ["O", 0.4981, 0.4978, 0.6539], ["Si", 0.6744, 0.6858, 0.9481], ["O", 0.1839, 0.8506, 0.6533], ["Lu", 0.8069, 0.5207, 0.8194], ["O", 0.5378, 0.9039, 0.8987], ["Si", 0.6799, 0.1919, 0.8574], ["O", 0.1396, 0.0451, 0.829], ["Si", 0.0307, 0.0703, 0.9285], ["O", 0.822, 0.084, 0.7145], ["Lu", 0.5562, 0.1093, 0.7949], ["O", 0.5159, 0.9816, 0.9656], ["O", 0.9624, 0.3735, 0.9103], ["O", 0.3313, 0.1523, 0.6544], ["Si", 0.0055, 0.6915, 0.7497], ["O", 0.3298, 0.3205, 0.854], ["O", 0.9981, 0.5174, 0.9612], ["Lu", 0.6804, 0.1336, 0.6862], ["O", 0.8366, 0.1582, 0.6538], ["O", 0.2585, 0.7541, 0.8679], ["Si", 0.3315, 0.835, 0.7664], ["O", 0.8355, 0.6596, 0.6584], ["O", 0.8717, 0.9419, 0.8438], ["O", 0.53, 0.5346, 0.9633], ["O", 0.0055, 0.5065, 0.6532], ["O", 0.5176, 0.0883, 0.8449], ["Lu", 0.4558, 0.8618, 0.8443], ["Lu", 0.7232, 0.8909, 0.8847], ["O", 0.0811, 0.6573, 0.9083], ["O", 0.1943, 0.3476, 0.9649], ["O", 0.7072, 0.1466, 0.7598], ["O", 0.3164, 0.5294, 0.8984], ["O", 0.5998, 0.661, 0.7627], ["O", 0.6414, 0.8175, 0.6558], ["O", 0.5288, 0.9094, 0.6971], ["Lu", 0.5089, 0.3602, 0.6829], ["O", 0.8077, 0.5041, 0.9197], ["Lu", 0.6975, 0.7797, 0.805], ["O", 0.4713, 0.0151, 0.6531], ["Lu", 0.1685, 0.2693, 0.7493], ["O", 0.6062, 0.324, 0.7818], ["O", 0.669, 0.8203, 0.9647], ["Lu", 0.0673, 0.4945, 0.6949], ["O", 0.0057, 0.9967, 0.6544], ["Si", 0.2393, 0.987, 0.9409], ["O", 0.5202, 0.3937, 0.9066], ["O", 0.3143, 0.1394, 0.9617], ["Lu", 0.7433, 0.3701, 0.7409], ["Lu", 0.5114, 0.5244, 0.8633], ["O", 0.6473, 0.3146, 0.6559], ["O", 0.6027, 0.5477, 0.8167], ["Si", 0.3169, 0.9972, 0.6661], ["Si", 0.0865, 0.6978, 0.8707], ["O", 0.1455, 0.225, 0.9126], ["O", 0.8137, 0.6828, 0.963], ["O", 0.8769, 0.0214, 0.915], ["O", 0.5529, 0.2033, 0.7143], ["O", 0.8575, 0.3454, 0.7073], ["O", 0.7077, 0.5068, 0.8646], ["O", 0.3401, 0.4941, 0.754], ["O", 0.3362, 0.6658, 0.9614], ["O", 0.0053, 0.0457, 0.9649], ["Si", 0.8307, 0.6557, 0.6946], ["Si", 0.9583, 0.506, 0.9257], ["O", 0.9721, 0.6524, 0.7129], ["O", 0.6567, 0.2847, 0.9609], ["O", 0.0784, 0.2565, 0.8384], ["O", 0.991, 0.8309, 0.7568], ["Si", 0.3908, 0.1107, 0.7282], ["Lu", 0.1096, 0.357, 0.8825], ["O", 0.6651, 0.2659, 0.8887], ["O", 0.653, 0.9661, 0.8093], ["O", 0.9014, 0.7607, 0.8147]]}, "definitions": "The barrier for holes is the channel's valence edge less the insulator's, and that for electrons is the insulator's conduction edge less the channel's. By our own rule, the glass's valence edge passes over one filled level for every 20 anions, which in oxides usually puts it 0.2 to 0.7 eV under the highest, and with nitrogen can put it further. Its conduction edge passes over up to as many empty levels that are spread over fewer than ten atoms.", "run_times": ["r²SCAN and HSE06 on the channel's crystal (8 atoms): 8 s on 16 vCPUs (Intel Xeon).", "melt, quench and vibrations of the glass with PET-MAD, 6 runs (110 atoms): 1,744 to 3,877 s each on 4 vCPUs (AMD EPYC).", "r²SCAN relaxation of the glass in the DFT code, 6 runs (110 atoms): 116 to 485 s each on 16 vCPUs (AMD EPYC, Intel Xeon).", "levels of the glass in the DFT code, once with HSE06 and twice with dielectric-dependent PBE0, 6 runs (110 atoms): 393 to 853 s each on 16 vCPUs (AMD EPYC, Intel Xeon).", "melt and quench of the insulator on the channel with PET-MAD, 10 runs (279 atoms): 1,204 to 2,009 s each on 16 vCPUs (AMD EPYC).", "r²SCAN relaxation of the stack in the DFT code, 10 runs (375 atoms): 224 to 654 s each on 16 vCPUs (AMD EPYC, Intel Xeon)."]}